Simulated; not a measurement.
{"formula": "RhPt2Cu5", "space_group": "I4/mmm", "property": "electric field gradients and quadrupole couplings", "method": {"name": "r²SCAN", "program": "dft", "known_error": "These runs use's own PAW data, which differ from the ground state's."}, "notes": ["The gradients are for atoms at rest. Vzz is the tensor's principal value of largest size. A coupling is the size of eQVzz/h, for the isotope's tabulated quadrupole moment Q (Stone, IAEA, INDC(NDS)-0833, 2021). A site's number counts its element's sites in the structure's order.", "Spin–orbit coupling is left out, which can move the gradients at and beside Pt. In our tests it moved some heavy elements' by next to nothing, and Bi's in Bi₂Se₃ by over half.", "At Rh, Cu1 and Cu2, a coarser mesh of k-points may change the gradient by up to a quarter, or by 0.04 × 10²¹ V/m² where it is small.", "We haven't compared a gradient at Pt with measurement, so the known error doesn't cover it."], "structure": {"cell": {"a": 5.365, "c": 7.141}, "sites": [["Rh", "2a", 0, 0, 0], ["Pt", "4c", 0, 0.5, 0], ["Cu", "2b", 0, 0, 0.5], ["Cu", "8f", 0.25, 0.25, 0.25]], "relaxed_in": "r²SCAN", "starting_structure": "a calculated one from the Alexandria database"}, "values": {"sites": {"Rh": {"Vzz_1e21_V_per_m2": 1.36, "asymmetry": 0.0}, "Pt": {"Vzz_1e21_V_per_m2": -3.66, "asymmetry": 0.25, "Vzz_axis": "at right angles to c (towards a neighbouring Rh)"}, "Cu1": {"Vzz_1e21_V_per_m2": 1.23, "asymmetry": 0.0, "isotope": "63Cu", "quadrupole_coupling_size_MHz": 6.54, "highest_NQR_line_MHz": 3.27}, "Cu2": {"Vzz_1e21_V_per_m2": 1.99, "asymmetry": 0.23, "isotope": "63Cu", "quadrupole_coupling_size_MHz": 10.6, "highest_NQR_line_MHz": 5.33}}}, "ground_state": {"method": "r²SCAN", "program": "dft", "energy_above_hull_meV_per_atom": 63, "magnetic_order": "none"}, "notes_on_the_results": {"notes": ["By Löwdin's projections in the DFT code, Pt's d orbitals hold 9.20 electrons, and dxy + dx²−y² − (dxz + dyz)/2 − dz² is +0.12, with z along the axis of Vzz. These counts move charge from anions to cations, so they compare only between sites with like neighbours, and to about 0.03 electron. A positive imbalance makes Vzz more positive, but uneven p orbitals, which aren't counted, often outweigh it.", "The gradient at Pt is what is left of large parts that cancel."]}, "run_times": {"this_property": ["r²SCAN single point with electric field gradients (8 atoms, 16×16×16 k-mesh): 46 s on 4 vCPUs (Intel Xeon).", "r²SCAN single point with electric field gradients on a coarser k-mesh as a check (8 atoms, 12×12×12 k-mesh): 50 s on 4 vCPUs (Intel Xeon).", "r²SCAN single point (8 atoms, 10×10×10 k-mesh): 20 s on 4 vCPUs (AMD EPYC).", "Together these used 7.7 vCPU-minutes."]}}